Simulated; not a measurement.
{"formula": "HfS2", "space_group": "P6_3/mmc", "property": "electronic permittivity and Born charges", "method": {"name": "HSE06 perturbation theory, with the ions held, on the structure from r²SCAN+rVV10", "program": "dft", "known_error": "In our tests of HSE06 on 19 crystals without moments, the electronic permittivity was typically 2% from the measured one, and at worst 35% too low."}, "notes": ["The indices and the reflectance, at normal incidence, hold well below the gap and above the vibrations, and the polarisability is by Clausius and Mossotti's relation. A single permittivity is a mean over directions, and the single index and the reflectance follow from the mean electronic permittivity. The principal indices are listed lowest first, and the birefringence is their spread.", "Tensors have x along a and y in the plane of a and b, and a Born tensor is that of the atom at its site's listed position, with a row for each direction of the field.", "The structure's stability wasn't tested in HSE06.", "The values leave out spin–orbit coupling.", "The remaining notes are on the crystal's structure and ground state.", "The gap in r²SCAN+rVV10 is typically 20 to 30% too narrow, by our tests."], "caution": "Some of these results are doubtful; see the notes after them.", "structure": {"cell": {"a": 3.63, "c": 12.9}, "sites": [["Hf", "2a", 0, 0, 0], ["S", "4f", "1/3", "2/3", 0.1114]], "relaxed_in": "r²SCAN+rVV10", "starting_structure": "a calculated one from the Alexandria database"}, "values": {"electronic_permittivity": 6.12, "refractive_index": 2.47, "principal_refractive_indices": [1.938, 2.703, 2.703], "birefringence": 0.765, "reflectance_below_the_gap": 0.18, "electronic_polarisability_Å3_per_formula_unit": 11.1, "electronic_permittivity_tensor": [[7.31, 0, 0], [0, 7.31, 0], [0, 0, 3.76]], "born_charges_e": [{"site": "Hf", "mean": 4.72, "tensor": [[6.33, 0, 0], [0, 6.33, 0], [0, 0, 1.5]]}, {"site": "S", "mean": -2.36, "tensor": [[-3.17, 0, 0], [0, -3.17, 0], [0, 0, -0.75]]}]}, "measured": ["Measured on HfS2 (P-3m1): electronic permittivity 6.2 (in the basal plane).", "Measured on HfS2 (P-3m1): electronic permittivity 6.2 (in the basal plane, infrared reflectivity).", "Measured on HfS2 (P-3m1): refractive index 2.49."], "ground_state": {"method": "r²SCAN+rVV10", "program": "dft", "energy_above_hull_meV_per_atom": 26, "magnetic_order": "none"}, "notes_on_the_results": {"notes": ["Where the gap without exact exchange is narrow or closed, as it is here, HSE06's electronic permittivity can be far off.", "The remaining notes are on the crystal's structure and ground state.", "The crystal lies 26 meV per atom above another structure of this formula, in space group P-3m1."]}, "run_times": {"this_property": ["HSE06 single point (6 atoms, 50 k-points): 9 s on 16 vCPUs (AMD EPYC).", "HSE06 DFPT permittivity and Born charges with their ground state (6 atoms, 50 k-points, 576-point k-mesh for the field's response in a reduced basis, 16-point k-mesh for the exact exchange in that response): 15 min on 32 vCPUs (Intel Xeon).", "Together these used 7.9 vCPU-hours."]}}